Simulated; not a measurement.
{"formula": "Ag4Te2SeS5", "space_group": "Amm2", "property": "orbital make-up of the electronic states", "method": {"name": "r²SCAN+rVV10, with Löwdin's projections of the states", "program": "our DFT code", "known_error": "In our tests on 61 crystals, our DFT code and VASP agreed within 0.05 eV on a centre and 1 point on a share nine times in ten, but another choice of orbitals often changes a share by 10 to 60% of itself, and typically moves a centre by 0.1 eV, or by 0.3 for an early metal's d and 0.7 for a metal's p."}, "notes": ["Our DFT code projects the states on free atoms' orbitals, made orthogonal by Löwdin's method, and our own script averages over energy, so counts and shares are approximate.", "A shell's centre is the mean energy of the middle 80% of its filled states, over all its element's atoms, and its marks are the means around their 10% and 90% points. Its count includes its share of the bonds, so a formally empty shell has one too.", "Energies are from the Fermi level, and states are counted down to −12 eV, or −17 for Te 5s, Te 5p, Se 4p and S 3p. A shell may have gaps between its marks, so its centre is a mean and needn't be a level. Weight in a distant band can pull a mark far out, and the centre too.", "Densities of states are of both spins, and are converged to about 5%, except beside narrow peaks and in dips. Those at the Fermi level are averaged over about 0.1 eV, so beside a steep edge they take in its tail.", "The rest of the states lies in shells that aren't named, such as most elements' outer s, or in no orbital, as between the atoms. Most metals' empty p shells aren't projected on, so their neighbours' counts and shares take in part of that weight.", "These states are calculated without spin–orbit coupling, which would split Se 4p and Te 5p."], "caution": "The crystal's structure or ground state is in some doubt; see the notes after the results.", "values": {"filled_shells": {"Ag 4d": {"electrons_per_atom": 9.7, "centre_eV": -3.98, "lower_mark_eV": -5.3, "upper_mark_eV": -2.3}, "Te 5s": {"electrons_per_atom": 1.9, "centre_eV": -12.14, "lower_mark_eV": -15.5, "upper_mark_eV": -6.1}, "Te 5p": {"electrons_per_atom": 3.3, "centre_eV": null, "lower_mark_eV": null, "upper_mark_eV": -1.4}, "Se 4p": {"electrons_per_atom": 4.8, "centre_eV": -2.9, "lower_mark_eV": -5.5, "upper_mark_eV": -0.6}, "S 3p": {"electrons_per_atom": 4.6, "centre_eV": -3.53, "lower_mark_eV": -6.2, "upper_mark_eV": -1.2}}, "states_at_the_fermi_level_per_eV_per_atom": 0.23, "mean_states_per_eV_per_atom_in_ranges_from_the_fermi_level": {"−1.5 to 0 eV": 0.44, "−0.3 to 0 eV": 0.3, "0 to 0.3 eV": 0.39, "0 to 1.5 eV": 0.21}, "shares_at_the_fermi_level_percent": {"S 3p": 44, "Se 4p": 22, "Ag 4d": 21, "Te 5p": 8, "the rest": 5}, "states_at_the_fermi_level_per_eV_per_atom_of_its_element": {"Ag 4d": 0.14, "Te 5s": 0.002, "Te 5p": 0.11, "Se 4p": 0.6, "S 3p": 0.24}}, "structure": {"cell": {"a": 7.75, "b": 17.143, "c": 4.435}, "sites": [["Ag", "4c", 0.2828, 0, 0], ["Ag", "4d", 0, 0.1099, 0.3215], ["Te", "4e", 0.5, 0.1581, 0.3981], ["Se", "2a", 0, 0, 0.7021], ["S", "2b", 0.5, 0, 0.4476], ["S", "8f", 0.2687, 0.1499, 0.0469]], "relaxed_in": "r²SCAN+rVV10", "starting_structure": "a calculated one from the Alexandria database"}, "ground_state": {"method": "r²SCAN+rVV10", "program": "our DFT code", "energy_above_hull_meV_per_atom": 85, "magnetic_order": "none"}, "notes_on_the_results": {"notes": ["Part of Te 5p lies far down, among the s bands, which pull its lower mark down to −10.8 eV, and can pull its centre too, which comes out at −4.71 eV, so neither is given as a value.", "Within 1.5 eV of the Fermi level the density of states, per eV and atom and averaged over about 0.1 eV, is highest (0.82) at the lower end of that range. Unaveraged, it is under 0.002, as in a gap or a very light band, from about +0.52 to +1.02 eV.", "The remaining notes are on the crystal's structure and ground state.", "The crystal's relaxation moved far from the starting structure."]}, "run_times": {"this_property": ["Our DFT code, r²SCAN+rVV10 single point with density of states (12 atoms, 320 k-points, 2,025-point k-mesh for the density of states): 84 s on 16 vCPUs (AMD EPYC)."]}}